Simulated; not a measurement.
{"formula": "Na2ZnSn2S6", "space_group": "Fdd2", "property": "relaxed structure and formation energy", "method": {"name": "r²SCAN+rVV10", "program": "dft", "known_error": "On compounds with a large volume per atom in our tests, it missed measured formation enthalpies by 0.06 eV per atom and volumes by 1.7% on average. Its competing phases and elements may have used any of our builds. Put on one zero, their energies agreed within 0.13 meV per atom in nine of ten, but about one magnetic run in fifty ended in another state."}, "notes": ["A learned potential took the relaxation's first steps, and DFT finished it. No distortion of lower symmetry was looked for, except any that an order of spins or orbitals brings, so the crystal may be unstable against one.", "The values with spin–orbit coupling rest on a further run, with no atom moved. All the others leave it out.", "The hull is built from a list of measured and predicted phases of these elements, in the same method. Most of those were relaxed by a learned potential and then loosely by DFT, which in a few left the potential's cell as it was.", "A label such as S1 counts that element's sites, in the structure's order.", "The formation energy is relative to bcc Na, hcp Zn, grey Sn and orthorhombic S₈.", "Our list of phases has no other structure of this formula, so none was compared.", "The gap in r²SCAN+rVV10 is typically 20 to 30% too narrow, by our tests."], "values": {"formation_energy_eV_per_atom": -0.849, "energy_above_hull_meV_per_atom": 45, "cohesive_energy_eV_per_atom": 3.52, "band_gap_eV": 2.18, "gap_is_direct": true, "least_direct_gap_eV": 2.18, "density_g_per_cm3": 3.26, "volume_Å3_per_atom": 25.1, "magnetic_order": "none", "formation_energy_with_spin_orbit_eV_per_atom": -0.846, "band_gap_with_spin_orbit_eV": 2.18, "least_direct_gap_with_spin_orbit_eV": 2.18, "dimensions_of_bonding": 3, "is_polar": true, "nearest_neighbours_Å": {"Zn–S": 2.33, "Sn–S": 2.37, "Na–S": 2.81}, "neighbours": {"Na": "5 S at 2.81 to 3.24 Å [2 more S at 3.82 to 3.86 Å]", "Zn": "4 S (2 at 2.33 and 2 at 2.34 Å) [ZnS₄ tetrahedron]", "Sn": "4 S at 2.37 to 2.45 Å [SnS₄ tetrahedron, angles 101 to 116°]", "S1": "1 Zn at 2.33 Å, 1 Sn at 2.38 Å (Zn–S–Sn 102°) and 2 Na at 2.90 and 3.24 Å", "S2": "2 Sn at 2.43 and 2.45 Å (102° apart) and 1 Na at 2.85 Å", "S3": "1 Zn at 2.34 Å, 1 Sn at 2.37 Å (Zn–S–Sn 102°) and 2 Na at 2.81 and 2.83 Å"}, "shortest_distances_of_other_pairs_Å": {"Na–Sn": 3.6, "Zn–Sn": 3.65, "Sn–Sn": 3.78}, "lowest_mixture_of_other_formulas": [{"formula": "Na2SnS3", "space_group": "C2/c", "share_of_atoms": 0.545, "formation_energy_eV_per_atom": -1.053, "structure_is_by_analogy": true}, {"formula": "SnS2", "space_group": "P-3m1", "share_of_atoms": 0.273, "formation_energy_eV_per_atom": -0.521, "structure_is_from": "the Materials Project"}, {"formula": "ZnS", "space_group": "F-43m", "share_of_atoms": 0.182, "formation_energy_eV_per_atom": -0.973, "structure_is_from": "the Materials Project"}], "energy_above_that_mixture_meV_per_atom": 45}, "measured": ["Measured at an unlisted temperature: a = 12.951 Å, b = 23.580 Å and c = 7.285 Å (Yohannan and Vidyasagar, Journal of Solid State Chemistry, 2016; COD 1561496). The relaxed volume is 0.7% smaller. In the measured cell, the relaxed fractional coordinates put every atom within 0.06 Å of its measured place.", "Measured: band gap 2.71 eV (orthorhombic).", "Measured: density 3.231 g/cm³ (orthorhombic, from X-ray cell).", "Measured: density 3.239 g/cm³ (orthorhombic, from X-ray cell).", "Measured: volume 25.28 Å³/atom (293 K, diffraction)."], "structure": {"cell": {"a": 13.008, "b": 23.448, "c": 7.241}, "sites": [["Na", "16b", 0.0785, 0.2005, 0], ["Zn", "8a", 0, 0, 0.2376], ["Sn", "16b", 0.1225, 0.1111, 0.5143], ["S", "16b", 0.0372, 0.4208, 0.5545], ["S", "16b", 0.0547, 0.3629, 0.0762], ["S", "16b", 0.1044, 0.2648, 0.6724]], "relaxed_in": "r²SCAN+rVV10", "before_relaxation": {"source": "a measured one from the Crystallography Open Database", "space_group": "Fdd2", "cell": {"a": 12.951, "b": 23.58, "c": 7.285}, "sites": [["Na", "16b", 0.0803, 0.2028, 0], ["Zn", "8a", 0, 0, 0.2381], ["Sn", "16b", 0.1234, 0.1115, 0.511], ["S", "16b", 0.0374, 0.4209, 0.5546], ["S", "16b", 0.0545, 0.364, 0.0696], ["S", "16b", 0.1035, 0.266, 0.6728]]}}, "notes_on_the_results": {"notes": ["Through its 5 S, Na shares an edge with 1 Sn, and corners with 4 Na (Na–S–Na 113 to 115°), 4 Zn and 4 Sn. Through its 4 S, Zn shares corners with 8 Na and 4 Sn. Through its 4 S, Sn shares an edge with 1 Na, and corners with 4 Na, 2 Zn and 2 Sn (Sn–S–Sn 102°).", "The relaxed crystal is itself among the listed phases, one from the Materials Project, and the Materials Project or the COD lists a sample in its space group.", "No moments survive from a start with parallel spins.", "The band gap is direct, at Γ."]}, "run_times": {"relaxation_and_ground_state": ["r²SCAN+rVV10 single point, 2 runs (22 atoms): 10 s (12 k-points) and 35 s (20 k-points, spin-polarised) on 4 vCPUs (AMD EPYC).", "r²SCAN+rVV10 single point (22 atoms, 75 k-points): 9 s on 16 vCPUs (AMD EPYC).", "r²SCAN+rVV10 relaxation (22 atoms, 20 k-points, 6 steps): 12 s on 16 vCPUs (AMD EPYC).", "r²SCAN+rVV10 single point with band energies, 2 runs (22 atoms, 20 k-points): 8 s (bands at 8 k-points) and 13 s (bands at 27 k-points) on 16 vCPUs (AMD EPYC).", "r²SCAN+rVV10 single point with band energies (22 atoms, 20 k-points, bands at 7 k-points): 17 s on 4 vCPUs (AMD EPYC).", "r²SCAN+rVV10+SOC single point with band energies (22 atoms, 12 k-points, bands at 8 k-points): 18 s on 16 vCPUs (AMD EPYC).", "Together these used 20 vCPU-minutes."]}}